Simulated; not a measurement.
{"material": "amorphous SiO₂/largely crystalline HfO₂ with an oxide layer of 75% Ca and 25% V", "family": "dipole layers between amorphous silica and largely crystalline hafnia", "design": {"dopant": "Ca", "codopant": "V", "share": 25}, "added_cations_1e14_per_cm2": {"Ca": 5.44, "V": 1.81}, "method": "Learned potentials made this structure. NEP89 quenched the two films, and PET-MAD relaxed them, and then, with every mass set to 25 u, melted the middle of the stack at 5000 K, held it at 3200 K for 4.5 ps, cooled it to 1400 K in 9 ps and then to 100 K, and relaxed it. r²SCAN at 500 eV (PAW, Γ point, dipole correction) then relaxed it for up to 12 steps, towards 0.12 eV/Å. Atoms tagged 0 stayed where the potentials put them, and those tagged 2 moved as one body. The undoped stacks' and crystalline oxides' values were calculated beforehand in the DFT code, with the same PAW files. A threshold shift is the vacuum step of a blank, which is the same stack with a layer of HfO₂, less this stack's.", "check_against_measurements": "This method missed its check: for six elements, differences between mean shifts were 0.32 V off, where 0.25 was allowed and predicting no change gives 0.44. That supports a large change's direction, and not its size. The other quantities are unchecked. No measured shift was compared for Ca. No measured shift was compared for V.", "limits": "There is no silicon channel, gate metal or fixed charge, and the layer was put at the interface by hand. The potentials have no explicit long-range electrostatics. PET-MAD's energies favour large dipoles more than r²SCAN's do, so it probably exaggerates differences between layers. The slab's free faces can set its gap. The melt's height is fixed by an assumed volume for each oxide, which the added thickness mostly repeats.", "note": "This is one small glass. Its step scatters from glass to glass by 0.6 to 1.2 V, depending on the layer, so only the mean of many is a prediction. A state's shares are as the DFT code divides it among the atoms, and another division would give other shares.", "zero_of_the_shifts": "The blank only adds HfO₂ to HfO₂, which should shift nothing, yet its vacuum step lies 0.26 ± 0.05 V from that of the stack with no layer, for an unknown cause. So the zero of these shifts is unsure by about that much, and those from the blank were mostly more negative than the measured ones.", "threshold_shift_of_all_cells_V": {"mean": -0.585, "standard_error": 0.078, "cells": 127, "mean_from_the_stack_with_no_layer": -0.326}, "r2SCAN": {"vacuum_step_hafnia_less_silica_eV": -0.957, "slab_gap_eV": 2.09, "highest_filled_state_shares": {"Si": 0.0, "O": 0.95, "Hf": 0.04, "Ca": 0.0, "V": 0.01}, "lowest_empty_state_shares": {"Si": 0.0, "O": 0.26, "Hf": 0.03, "Ca": 0.0, "V": 0.7}, "threshold_shift_V": -0.909, "largest_force_left_eV_per_angstrom": 0.082, "dopants": {"Ca": {"effective_coordination_number": 4.64, "oxygen_bond_angstrom": 2.334, "share_of_its_oxygens_on_Si": 0.5, "share_of_its_oxygens_on_Hf": 0.68}, "V": {"effective_coordination_number": 3.92, "oxygen_bond_angstrom": 1.726, "share_of_its_oxygens_on_Si": 0.12, "share_of_its_oxygens_on_Hf": 0.75}}, "Si_O_Si_bridges": 41, "oxygens_on_one_Si": 14, "O_O_bonds": 0}, "structure_from_the_learned_potentials": {"cell_angstrom": [10.5, 10.5, 29.0], "elements": "Si O O O O Si O Si O O O O O O O O Si O O O O Si Si O Si Si Si Si O O O O O O O O O Si O O O Si Si O O O Si O Si Si Si Si O O Si O O O O O O O Si Si O O Si Si O Si O O O O O O O Hf O O O O O O Hf Hf Hf Hf Hf Hf Hf O O Hf Hf Hf Hf Hf Hf Hf Hf Hf Hf O O O O O Hf O O O Hf O O Hf O O O O O O O O O O O O O Hf O O Hf O O O O O Hf O O O O O Ca Ca Ca O O O Ca O V O V O O O O Ca O O Ca", "tags": "0000011001100101111111111000100010000001101111100111010010010100111111102211121211121211122221211111122122122111212211122212221222112222111221121111111111111111111", "positions_angstrom": [[9.438, 1.567, 7.46], [3.667, 6.087, 7.619], [10.252, 8.343, 5.839], [7.912, 2.169, 7.613], [0.241, 3.894, 8.741], [0.939, 8.084, 11.874], [3.016, 6.611, 16.045], [0.986, 3.529, 7.368], [6.335, 0.138, 7.374], [5.873, 4.304, 10.687], [6.127, 6.491, 12.14], [3.45, 8.221, 9.143], [4.907, 9.695, 5.482], [1.299, 2.123, 10.831], [9.073, 8.654, 8.339], [2.859, 1.669, 12.93], [2.153, 5.518, 11.561], [4.769, 9.835, 12.08], [3.701, 5.827, 11.29], [6.137, 2.188, 12.147], [2.256, 8.98, 11.927], [5.296, 5.812, 10.959], [2.109, 0.773, 14.034], [1.315, 6.605, 12.505], [10.311, 5.036, 9.823], [6.342, 1.71, 7.729], [2.511, 9.424, 8.552], [1.383, 8.343, 6.043], [10.281, 8.714, 12.89], [2.467, 2.821, 7.49], [5.47, 8.047, 7.423], [5.261, 2.635, 6.913], [9.732, 3.988, 15.19], [9.355, 0.16, 6.679], [1.267, 4.969, 6.693], [10.402, 2.577, 6.604], [9.43, 6.233, 9.079], [3.481, 10.419, 5.894], [10.253, 1.352, 8.854], [1.797, 10.362, 9.625], [5.471, 6.575, 9.545], [2.72, 5.62, 6.373], [6.184, 6.692, 18.47], [9.521, 4.642, 11.179], [6.011, 1.938, 9.371], [4.039, 7.632, 13.43], [2.557, 2.634, 11.685], [7.583, 8.795, 6.094], [6.082, 9.27, 6.559], [3.634, 9.064, 12.835], [3.981, 7.718, 16.746], [9.304, 7.764, 9.646], [2.229, 6.995, 5.609], [10.122, 0.188, 11.159], [9.071, 9.065, 6.75], [2.196, 9.582, 5.324], [5.806, 0.675, 14.702], [1.453, 8.596, 7.649], [3.56, 4.339, 5.706], [8.179, 8.119, 10.722], [3.37, 10.364, 7.535], [0.267, 8.015, 10.417], [4.518, 7.212, 8.432], [3.714, 2.834, 6.393], [0.562, 0.648, 13.594], [1.347, 5.537, 10.183], [9.941, 10.347, 12.735], [5.49, 2.733, 10.702], [2.126, 4.073, 12.298], [0.63, 0.864, 10.086], [3.873, 2.655, 10.768], [3.457, 1.497, 5.463], [0.354, 9.596, 21.649], [3.858, 1.823, 21.858], [5.124, 8.34, 15.789], [9.067, 2.994, 19.955], [5.494, 9.095, 19.855], [7.357, 0.35, 23.238], [5.845, 5.958, 19.881], [7.353, 9.596, 21.651], [10.305, 8.64, 17.805], [2.02, 0.503, 20.212], [3.365, 9.002, 17.542], [5.605, 6.757, 23.669], [9.276, 6.987, 18.106], [3.856, 0.349, 23.237], [7.474, 4.218, 19.471], [3.598, 9.684, 19.512], [3.822, 4.649, 15.954], [2.105, 8.188, 22.134], [9.106, 2.941, 22.154], [9.104, 4.315, 23.623], [2.107, 1.5, 23.673], [7.838, 4.788, 15.831], [5.606, 8.187, 22.134], [7.486, 9.592, 19.488], [0.534, 2.721, 16.01], [9.006, 1.637, 18.175], [5.826, 7.08, 14.143], [4.072, 4.779, 19.619], [0.272, 9.573, 19.507], [7.355, 5.607, 23.248], [3.855, 5.607, 23.248], [7.44, 0.301, 17.861], [9.105, 6.756, 23.669], [5.604, 9.561, 23.601], [5.643, 3.335, 20.007], [2.103, 4.315, 23.623], [5.606, 2.939, 22.155], [3.479, 1.035, 18.305], [0.422, 5.855, 17.843], [2.151, 3.069, 19.965], [0.355, 5.606, 23.247], [7.04, 5.502, 17.773], [3.853, 4.347, 21.669], [0.356, 0.35, 23.237], [2.272, 5.558, 19.761], [3.978, 4.059, 17.762], [8.512, 0.307, 13.225], [0.354, 4.348, 21.667], [5.605, 4.315, 23.622], [7.356, 4.349, 21.668], [2.074, 8.495, 19.967], [0.356, 1.825, 21.858], [9.108, 9.56, 23.602], [2.104, 6.756, 23.667], [9.535, 1.355, 16.232], [3.856, 7.071, 21.852], [0.354, 7.07, 21.85], [9.106, 8.186, 22.134], [0.636, 0.7, 18.228], [7.794, 5.359, 13.915], [2.107, 2.939, 22.154], [9.106, 1.499, 23.676], [7.355, 7.07, 21.851], [7.357, 1.825, 21.859], [9.105, 8.308, 20.006], [1.95, 4.158, 15.504], [0.532, 4.647, 19.439], [5.608, 1.5, 23.676], [2.106, 9.562, 23.602], [3.001, 9.921, 14.172], [5.671, 5.487, 15.447], [3.851, 9.595, 21.649], [8.649, 3.52, 12.902], [6.897, 9.658, 11.93], [0.703, 6.028, 15.649], [4.666, 6.833, 17.951], [4.552, 3.076, 14.685], [9.124, 0.316, 19.772], [8.504, 6.828, 12.498], [7.264, 8.363, 13.866], [1.978, 1.628, 18.939], [8.904, 6.459, 16.191], [5.833, 2.212, 14.007], [7.211, 2.89, 14.663], [9.105, 5.563, 19.602], [7.961, 3.286, 17.627], [2.096, 1.399, 15.51], [4.102, 0.179, 16.159], [0.61, 3.088, 17.977], [7.224, 7.92, 18.278], [7.866, 10.296, 15.431]]}, "structure_after_r2SCAN": {"cell_angstrom": [10.5, 10.5, 29.0], "elements": "Si O O O O Si O Si O O O O O O O O Si O O O O Si Si O Si Si Si Si O O O O O O O O O Si O O O Si Si O O O Si O Si Si Si Si O O Si O O O O O O O Si Si O O Si Si O Si O O O O O O O Hf O O O O O O Hf Hf Hf Hf Hf Hf Hf O O Hf Hf Hf Hf Hf Hf Hf Hf Hf Hf O O O O O Hf O O O Hf O O Hf O O O O O O O O O O O O O Hf O O Hf O O O O O Hf O O O O O Ca Ca Ca O O O Ca O V O V O O O O Ca O O Ca", "tags": "0000011001100101111111111000100010000001101111100111010010010100111111102211121211121211122221211111122122122111212211122212221222112222111221121111111111111111111", "positions_angstrom": [[9.438, 1.567, 7.46], [3.667, 6.087, 7.619], [10.252, 8.343, 5.839], [7.912, 2.169, 7.613], [0.241, 3.894, 8.741], [1.011, 7.969, 11.841], [3.142, 6.266, 15.909], [0.986, 3.529, 7.368], [6.335, 0.138, 7.374], [5.857, 4.18, 10.585], [6.23, 6.298, 12.05], [3.45, 8.221, 9.143], [4.907, 9.695, 5.482], [1.253, 2.084, 10.862], [9.073, 8.654, 8.339], [2.932, 1.539, 12.862], [2.202, 5.422, 11.528], [4.843, 9.684, 11.936], [3.748, 5.721, 11.253], [6.12, 2.009, 12.05], [2.373, 8.779, 11.814], [5.331, 5.694, 10.884], [2.235, 0.585, 13.95], [1.352, 6.486, 12.487], [10.341, 5.047, 9.807], [6.342, 1.71, 7.729], [2.511, 9.424, 8.552], [1.383, 8.343, 6.043], [10.402, 8.627, 12.875], [2.467, 2.821, 7.49], [5.47, 8.047, 7.423], [5.261, 2.635, 6.913], [9.81, 3.636, 15.019], [9.355, 0.16, 6.679], [1.267, 4.969, 6.693], [10.402, 2.577, 6.604], [9.43, 6.233, 9.079], [3.481, 10.419, 5.894], [10.253, 1.352, 8.854], [1.806, 10.358, 9.63], [5.48, 6.524, 9.507], [2.72, 5.62, 6.373], [6.299, 6.208, 18.36], [9.586, 4.658, 11.181], [6.0, 1.839, 9.342], [4.205, 7.466, 13.335], [2.572, 2.536, 11.658], [7.583, 8.795, 6.094], [6.082, 9.27, 6.559], [3.756, 8.869, 12.71], [4.117, 7.334, 16.643], [9.333, 7.76, 9.638], [2.229, 6.995, 5.609], [10.123, 0.105, 11.129], [9.071, 9.065, 6.75], [2.196, 9.582, 5.324], [5.944, 0.36, 14.563], [1.453, 8.596, 7.649], [3.56, 4.339, 5.706], [8.23, 8.078, 10.736], [3.37, 10.364, 7.535], [0.304, 7.956, 10.396], [4.518, 7.212, 8.432], [3.714, 2.834, 6.393], [0.668, 0.552, 13.522], [1.398, 5.499, 10.147], [10.017, 10.236, 12.709], [5.464, 2.618, 10.654], [2.175, 3.984, 12.277], [0.615, 0.831, 10.081], [3.847, 2.555, 10.686], [3.457, 1.497, 5.463], [0.519, 9.037, 21.508], [4.023, 1.263, 21.716], [5.268, 7.999, 15.722], [9.215, 2.473, 19.82], [5.658, 8.633, 19.687], [7.522, -0.209, 23.097], [5.959, 5.474, 19.77], [7.518, 9.036, 21.51], [10.568, 8.086, 17.682], [2.164, -0.009, 20.074], [3.47, 8.601, 17.42], [5.77, 6.197, 23.528], [9.456, 6.501, 18.039], [4.021, -0.211, 23.096], [7.618, 3.712, 19.332], [3.753, 9.203, 19.393], [3.917, 4.295, 15.847], [2.27, 7.628, 21.993], [9.271, 2.381, 22.012], [9.268, 3.755, 23.482], [2.271, 0.941, 23.532], [7.915, 4.438, 15.719], [5.77, 7.627, 21.992], [7.649, 9.092, 19.349], [0.623, 2.384, 15.873], [9.18, 1.16, 18.049], [5.963, 6.8, 14.068], [4.212, 4.261, 19.5], [0.46, 9.07, 19.367], [7.519, 5.047, 23.107], [4.02, 5.048, 23.106], [7.615, -0.19, 17.722], [9.269, 6.196, 23.528], [5.769, 9.002, 23.459], [5.795, 2.814, 19.855], [2.268, 3.755, 23.481], [5.771, 2.379, 22.013], [3.653, 0.58, 18.189], [0.549, 5.309, 17.715], [2.29, 2.542, 19.821], [0.52, 5.047, 23.106], [7.095, 4.986, 17.648], [4.018, 3.787, 21.527], [0.521, -0.209, 23.096], [2.41, 5.03, 19.654], [4.09, 3.616, 17.617], [8.586, 0.151, 13.22], [0.519, 3.789, 21.526], [5.77, 3.756, 23.481], [7.52, 3.789, 21.526], [2.261, 7.976, 19.838], [0.52, 1.266, 21.717], [9.273, 9.0, 23.46], [2.269, 6.197, 23.526], [9.702, 0.946, 16.104], [4.02, 6.511, 21.711], [0.519, 6.51, 21.709], [9.27, 7.626, 21.993], [0.817, 0.176, 18.059], [7.874, 5.146, 13.839], [2.272, 2.38, 22.012], [9.271, 0.939, 23.534], [7.52, 6.51, 21.71], [7.522, 1.265, 21.718], [9.283, 7.802, 19.859], [2.038, 3.838, 15.389], [0.676, 4.123, 19.323], [5.773, 0.94, 23.535], [2.271, 9.002, 23.461], [3.108, 9.723, 14.034], [5.751, 5.16, 15.323], [4.015, 9.036, 21.508], [8.86, 3.338, 12.872], [6.966, 9.518, 11.943], [0.829, 5.727, 15.537], [4.796, 6.423, 17.829], [4.646, 2.73, 14.61], [9.306, -0.199, 19.624], [8.582, 6.604, 12.386], [7.387, 8.11, 13.82], [2.126, 1.116, 18.777], [9.015, 6.064, 16.125], [5.93, 1.915, 13.898], [7.302, 2.636, 14.519], [9.242, 5.05, 19.498], [8.132, 2.816, 17.5], [2.245, 1.117, 15.46], [4.236, -0.202, 16.047], [0.738, 2.574, 17.859], [7.392, 7.391, 18.187], [7.974, 9.909, 15.35]]}, "run_times": ["melt and quench of 2 cells with the learned potential PET-MAD, 64 runs (163 atoms): 2,409 to 5,309 s each on 4 vCPUs (AMD EPYC, Intel Xeon).", "r²SCAN relaxation, 127 runs (163 atoms): 123 to 1,104 s each on 16 vCPUs (AMD EPYC, Intel Xeon).", "HSE06 single point, 4 runs (163 atoms): 705 to 958 s each on 16 vCPUs (AMD EPYC, Intel Xeon)."]}